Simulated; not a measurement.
{"material": "amorphous SiO₂/largely crystalline HfO₂ with an oxide layer of 50% Lu and 50% Tl", "family": "dipole layers between amorphous silica and largely crystalline hafnia", "design": {"dopant": "Tl", "codopant": "Lu", "share": 50}, "added_cations_1e14_per_cm2": {"Lu": 3.63, "Tl": 3.63}, "method": "Learned potentials made this structure. NEP89 quenched the two films, and PET-MAD relaxed them, and then, with every mass set to 25 u, melted the middle of the stack at 5000 K, held it at 3200 K for 4.5 ps, cooled it to 1400 K in 9 ps and then to 100 K, and relaxed it. r²SCAN at 500 eV (PAW, Γ point, dipole correction) then relaxed it for up to 12 steps, towards 0.12 eV/Å. Atoms tagged 0 stayed where the potentials put them, and those tagged 2 moved as one body. The undoped stacks' and crystalline oxides' values were calculated beforehand in the DFT code, with the same PAW files. A threshold shift is the vacuum step of a blank, which is the same stack with a layer of HfO₂, less this stack's.", "check_against_measurements": "This method missed its check: for six elements, differences between mean shifts were 0.32 V off, where 0.25 was allowed and predicting no change gives 0.44. That supports a large change's direction, and not its size. The other quantities are unchecked. No measured shift was compared for Lu. No measured shift was compared for Tl.", "limits": "There is no silicon channel, gate metal or fixed charge, and the layer was put at the interface by hand. The potentials have no explicit long-range electrostatics. PET-MAD's energies favour large dipoles more than r²SCAN's do, so it probably exaggerates differences between layers. The slab's free faces can set its gap. The melt's height is fixed by an assumed volume for each oxide, which the added thickness mostly repeats.", "note": "This is one small glass. Its step scatters from glass to glass by 0.6 to 1.2 V, depending on the layer, so only the mean of many is a prediction. A state's shares are as the DFT code divides it among the atoms, and another division would give other shares.", "zero_of_the_shifts": "The blank only adds HfO₂ to HfO₂, which should shift nothing, yet its vacuum step lies 0.26 ± 0.05 V from that of the stack with no layer, for an unknown cause. So the zero of these shifts is unsure by about that much, and those from the blank were mostly more negative than the measured ones.", "threshold_shift_of_all_cells_V": {"mean": -0.734, "standard_error": 0.084, "cells": 125, "mean_from_the_stack_with_no_layer": -0.454}, "r2SCAN": {"vacuum_step_hafnia_less_silica_eV": -2.208, "slab_gap_eV": 3.556, "highest_filled_state_shares": {"O": 0.89, "Si": 0.05, "Hf": 0.0, "Tl": 0.04, "Lu": 0.03}, "lowest_empty_state_shares": {"O": 0.36, "Si": 0.01, "Hf": 0.11, "Tl": 0.49, "Lu": 0.02}, "threshold_shift_V": 0.942, "largest_force_left_eV_per_angstrom": 0.108, "dopants": {"Lu": {"effective_coordination_number": 4.83, "oxygen_bond_angstrom": 2.16, "share_of_its_oxygens_on_Si": 0.63, "share_of_its_oxygens_on_Hf": 0.47}, "Tl": {"effective_coordination_number": 5.16, "oxygen_bond_angstrom": 2.827, "share_of_its_oxygens_on_Si": 0.62, "share_of_its_oxygens_on_Hf": 0.52}}, "Si_O_Si_bridges": 40, "oxygens_on_one_Si": 16, "O_O_bonds": 0}, "structure_from_the_learned_potentials": {"cell_angstrom": [10.5, 10.5, 29.0], "elements": "O O Si O O O O O O Si Si O Si Si Si O O O Si O O O Si O O O Si Si O O Si O O O Si O Si O O Si O O O O O Si O Si O Si Si O O Si Si Si O O O O O Si O O O O Si Si O O O O Hf O O Hf Hf O O Hf O O O Hf O O O O O O O O O Hf O O O Hf Hf O O Hf O Hf O O Hf O Hf O Hf O O O Hf O Hf Hf O O O O O Hf Hf O Hf Hf Hf Hf O O O O O O Hf O O O O Hf O O Tl O Tl Tl O Tl Lu O O O O Lu Lu Lu O O", "tags": "0111101110000010111110111110000101101110001000100110001101101110110101012112212111112221121122221122211112222121211112222211211211111122112222221111111111111111", "positions_angstrom": [[4.499, 5.243, 8.024], [2.416, 3.158, 16.179], [2.645, 5.466, 11.813], [5.02, 8.368, 11.514], [2.479, 0.997, 11.254], [5.368, 9.921, 7.854], [8.338, 9.17, 14.423], [9.044, 0.428, 10.06], [9.132, 5.799, 11.033], [0.792, 3.009, 8.674], [7.914, 2.068, 6.4], [8.447, 5.785, 8.533], [2.76, 0.124, 5.66], [0.438, 2.083, 5.89], [8.477, 6.717, 9.856], [2.792, 8.955, 5.246], [10.006, 4.728, 13.388], [9.25, 8.176, 9.807], [10.11, 5.925, 12.326], [3.428, 6.612, 12.701], [7.572, 8.804, 12.005], [0.823, 3.657, 5.505], [2.336, 10.015, 10.707], [5.891, 1.026, 9.85], [6.92, 6.965, 10.265], [7.609, 2.766, 10.483], [2.454, 1.714, 15.434], [3.788, 9.513, 8.047], [1.086, 4.467, 7.956], [6.609, 2.054, 5.395], [2.963, 7.455, 6.077], [5.537, 9.033, 16.388], [4.731, 3.863, 5.77], [3.247, 5.421, 10.309], [3.757, 4.28, 9.246], [4.02, 1.155, 5.241], [7.506, 5.872, 16.602], [6.441, 6.745, 12.968], [2.549, 9.015, 12.011], [8.201, 5.135, 7.076], [9.337, 1.757, 5.647], [6.716, 5.608, 6.507], [9.369, 1.954, 12.214], [8.079, 3.522, 7.104], [2.84, 0.066, 7.279], [6.01, 0.874, 8.269], [2.823, 4.096, 12.618], [5.057, 2.26, 5.927], [9.622, 5.495, 6.306], [9.035, 1.963, 10.656], [5.999, 2.441, 10.656], [3.342, 8.028, 7.554], [1.396, 0.926, 5.199], [5.08, 5.308, 6.495], [8.893, 8.738, 12.978], [6.463, 7.67, 11.645], [7.493, 1.018, 7.591], [2.142, 0.403, 16.327], [5.487, 2.288, 12.163], [1.676, 6.366, 6.094], [2.499, 3.145, 9.198], [3.803, 8.185, 12.566], [10.184, 2.816, 9.798], [4.261, 6.503, 5.696], [3.454, 9.632, 9.612], [9.575, 7.246, 13.152], [0.707, 5.04, 6.443], [9.869, 9.573, 10.454], [0.707, 1.94, 7.472], [3.891, 1.166, 14.766], [5.08, 1.998, 7.54], [5.062, 3.546, 9.913], [9.05, 4.68, 22.262], [5.644, 2.179, 19.975], [7.551, 8.088, 19.242], [3.798, 2.094, 23.367], [7.298, 2.095, 23.369], [3.816, 4.817, 18.117], [5.547, 6.043, 23.742], [3.69, 9.662, 15.81], [2.134, 2.12, 19.814], [2.062, 10.117, 20.08], [0.052, 7.569, 18.318], [1.831, 8.908, 18.307], [0.294, 8.817, 21.986], [9.051, 3.238, 23.791], [3.798, 8.816, 21.983], [7.29, 10.439, 18.026], [8.785, 4.919, 16.451], [3.802, 6.095, 21.783], [1.578, 1.905, 14.079], [0.265, 10.135, 18.132], [7.292, 8.815, 21.984], [9.042, 9.929, 22.269], [7.296, 6.096, 21.783], [9.043, 0.795, 23.741], [2.038, 4.811, 20.11], [0.392, 6.023, 19.536], [5.546, 9.933, 22.272], [7.302, 3.566, 21.975], [2.047, 3.236, 23.785], [0.308, 1.027, 19.602], [9.137, 2.299, 19.527], [5.527, 3.539, 18.52], [8.985, 5.395, 19.992], [0.298, 6.097, 21.782], [5.55, 4.683, 22.26], [5.546, 0.798, 23.748], [0.295, 7.34, 23.372], [9.044, 10.273, 20.114], [3.796, 7.341, 23.372], [4.021, 2.249, 18.075], [9.042, 8.484, 23.796], [5.548, 4.885, 20.162], [9.286, 3.211, 17.509], [2.205, 7.323, 19.525], [7.146, 6.272, 19.74], [0.296, 2.093, 23.365], [2.046, 6.041, 23.738], [3.8, 3.565, 21.973], [2.046, 0.794, 23.739], [0.294, 0.846, 21.782], [6.385, 5.84, 15.447], [7.457, 1.175, 19.638], [7.292, 7.34, 23.373], [7.243, 2.684, 17.91], [2.143, 3.402, 18.213], [2.046, 9.928, 22.267], [5.788, 9.063, 18.434], [3.726, 6.06, 19.692], [4.295, 8.67, 14.067], [0.516, 2.203, 17.894], [5.558, 10.161, 20.124], [7.95, 7.45, 16.634], [3.804, 0.846, 21.784], [2.046, 8.484, 23.794], [3.827, 0.931, 19.646], [2.522, 8.238, 16.534], [7.293, 0.846, 21.785], [0.298, 3.566, 21.971], [5.543, 8.487, 23.801], [2.05, 4.68, 22.26], [9.046, 6.043, 23.74], [5.549, 3.24, 23.786], [0.293, 6.381, 15.676], [5.185, 7.321, 19.234], [7.076, 4.396, 13.284], [3.669, 5.415, 15.219], [9.235, 2.303, 15.762], [7.088, 1.13, 15.212], [6.562, 7.928, 14.822], [3.84, 9.892, 18.16], [1.116, 6.033, 11.763], [9.965, 9.556, 12.098], [6.767, 5.339, 17.977], [3.416, 2.088, 12.675], [10.177, 2.715, 13.902], [8.976, 9.008, 18.016], [0.475, 4.712, 18.025], [0.904, 9.703, 9.987]]}, "structure_after_r2SCAN": {"cell_angstrom": [10.5, 10.5, 29.0], "elements": "O O Si O O O O O O Si Si O Si Si Si O O O Si O O O Si O O O Si Si O O Si O O O Si O Si O O Si O O O O O Si O Si O Si Si O O Si Si Si O O O O O Si O O O O Si Si O O O O Hf O O Hf Hf O O Hf O O O Hf O O O O O O O O O Hf O O O Hf Hf O O Hf O Hf O O Hf O Hf O Hf O O O Hf O Hf Hf O O O O O Hf Hf O Hf Hf Hf Hf O O O O O O Hf O O O O Hf O O Tl O Tl Tl O Tl Lu O O O O Lu Lu Lu O O", "tags": "0111101110000010111110111110000101101110001000100110001101101110110101012112212111112221121122221122211112222121211112222211211211111122112222221111111111111111", "positions_angstrom": [[4.499, 5.243, 8.024], [2.468, 3.051, 16.16], [2.631, 5.459, 11.794], [5.021, 8.364, 11.493], [2.502, 0.995, 11.226], [5.368, 9.921, 7.854], [8.357, 9.133, 14.446], [9.038, 0.421, 10.059], [9.11, 5.788, 11.033], [0.792, 3.009, 8.674], [7.914, 2.068, 6.4], [8.447, 5.785, 8.533], [2.76, 0.124, 5.66], [0.438, 2.083, 5.89], [8.476, 6.716, 9.848], [2.792, 8.955, 5.246], [10.017, 4.715, 13.374], [9.259, 8.17, 9.819], [10.107, 5.912, 12.307], [3.411, 6.604, 12.682], [7.562, 8.778, 12.042], [0.823, 3.657, 5.505], [2.342, 10.007, 10.7], [5.892, 1.018, 9.85], [6.921, 6.984, 10.241], [7.612, 2.759, 10.469], [2.497, 1.608, 15.411], [3.788, 9.513, 8.047], [1.086, 4.467, 7.956], [6.609, 2.054, 5.395], [2.963, 7.455, 6.077], [5.571, 8.908, 16.372], [4.731, 3.863, 5.77], [3.247, 5.406, 10.303], [3.76, 4.271, 9.236], [4.02, 1.155, 5.241], [7.558, 5.762, 16.56], [6.422, 6.696, 12.926], [2.556, 9.021, 12.014], [8.201, 5.135, 7.076], [9.337, 1.757, 5.647], [6.716, 5.608, 6.507], [9.36, 1.945, 12.212], [8.079, 3.522, 7.104], [2.84, 0.066, 7.279], [6.01, 0.874, 8.269], [2.796, 4.095, 12.623], [5.057, 2.26, 5.927], [9.622, 5.495, 6.306], [9.035, 1.957, 10.65], [6.004, 2.434, 10.645], [3.342, 8.028, 7.554], [1.396, 0.926, 5.199], [5.08, 5.308, 6.495], [8.902, 8.724, 12.987], [6.458, 7.654, 11.632], [7.493, 1.018, 7.591], [2.177, 0.307, 16.307], [5.501, 2.281, 12.158], [1.676, 6.366, 6.094], [2.501, 3.139, 9.189], [3.808, 8.17, 12.544], [10.189, 2.807, 9.804], [4.261, 6.503, 5.696], [3.457, 9.612, 9.611], [9.587, 7.232, 13.146], [0.707, 5.04, 6.443], [9.869, 9.572, 10.456], [0.707, 1.94, 7.472], [3.937, 1.076, 14.747], [5.08, 1.998, 7.54], [5.067, 3.543, 9.913], [9.107, 4.55, 22.226], [5.697, 2.05, 19.944], [7.614, 7.95, 19.2], [3.855, 1.963, 23.332], [7.355, 1.964, 23.334], [3.882, 4.69, 18.082], [5.604, 5.912, 23.707], [3.736, 9.571, 15.794], [2.194, 1.98, 19.784], [2.113, 9.976, 20.052], [0.09, 7.458, 18.32], [1.874, 8.78, 18.275], [0.351, 8.686, 21.95], [9.108, 3.108, 23.756], [3.855, 8.685, 21.948], [7.332, 10.32, 17.994], [8.851, 4.822, 16.426], [3.859, 5.964, 21.748], [1.619, 1.819, 14.058], [0.319, 10.022, 18.093], [7.349, 8.684, 21.949], [9.1, 9.798, 22.234], [7.353, 5.966, 21.748], [9.1, 0.664, 23.706], [2.1, 4.675, 20.08], [0.452, 5.891, 19.494], [5.603, 9.802, 22.237], [7.359, 3.435, 21.94], [2.104, 3.105, 23.75], [0.36, 0.899, 19.567], [9.19, 2.168, 19.516], [5.585, 3.401, 18.483], [9.045, 5.249, 19.956], [0.355, 5.966, 21.747], [5.608, 4.552, 22.225], [5.604, 0.667, 23.713], [0.352, 7.209, 23.337], [9.096, 10.138, 20.084], [3.853, 7.21, 23.336], [4.076, 2.114, 18.046], [9.099, 8.354, 23.761], [5.613, 4.744, 20.127], [9.34, 3.116, 17.488], [2.276, 7.174, 19.451], [7.21, 6.139, 19.698], [0.353, 1.962, 23.33], [2.103, 5.91, 23.703], [3.857, 3.434, 21.938], [2.103, 0.663, 23.704], [0.351, 0.715, 21.747], [6.436, 5.739, 15.41], [7.515, 1.046, 19.605], [7.35, 7.209, 23.338], [7.31, 2.564, 17.891], [2.201, 3.273, 18.19], [2.103, 9.797, 22.232], [5.843, 8.926, 18.41], [3.793, 5.92, 19.654], [4.322, 8.62, 14.047], [0.561, 2.099, 17.89], [5.616, 10.024, 20.095], [8.005, 7.339, 16.591], [3.861, 0.715, 21.749], [2.103, 8.353, 23.759], [3.883, 0.799, 19.609], [2.557, 8.144, 16.494], [7.35, 0.715, 21.75], [0.355, 3.435, 21.936], [5.6, 8.356, 23.766], [2.107, 4.549, 22.225], [9.104, 5.912, 23.705], [5.606, 3.11, 23.751], [0.317, 6.349, 15.618], [5.248, 7.186, 19.212], [7.105, 4.34, 13.208], [3.678, 5.359, 15.166], [9.31, 2.233, 15.742], [7.137, 1.051, 15.2], [6.595, 7.832, 14.79], [3.892, 9.77, 18.14], [1.104, 6.024, 11.729], [9.955, 9.555, 12.102], [6.831, 5.22, 17.939], [3.423, 2.078, 12.664], [10.231, 2.692, 13.875], [9.023, 8.89, 17.948], [0.546, 4.607, 17.98], [0.904, 9.702, 9.996]]}, "run_times": ["melt and quench of 2 cells with the learned potential PET-MAD, 64 runs (160 atoms): 1,968 to 5,215 s each on 4 vCPUs (AMD EPYC, Intel Xeon).", "r²SCAN relaxation, 125 runs (160 atoms): 128 to 1,288 s each on 16 vCPUs (AMD EPYC, Intel Xeon).", "HSE06 single point, 4 runs (160 atoms): 514 to 918 s each on 16 vCPUs (AMD EPYC, Intel Xeon)."]}